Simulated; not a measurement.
{"formula": "MoO2Br2", "space_group": "Cc", "property": "spontaneous polarisation and its reversal", "method": {"name": "r²SCAN+rVV10, by the Berry phase along a path from a relaxed non-polar structure, at 0 K", "program": "The DFT code, with our own scripts for that structure, the path, the branch and the barrier", "known_error": "In our tests on 22 ferroelectric phases, the polarisation at 0 K was typically 28% from the one measured at finite temperature and usually too high, by half or more in all five with barriers under 5 meV per atom. At worst it was 6.6 times the measured one in SrBi₂Ta₂O₉ and 3.5 times in Sn₂P₂S₆, or 1.9 and 2.3 times other published values, which we took up only after seeing those misses. No measurement tests the barrier or the field."}, "notes": ["The polarisation is the change from the reference, a non-polar structure halfway to the reversed crystal, on the one branch that the Berry phase follows over 5 points of a path from there to the crystal, which are interpolated and not relaxed. It is the charge that this route carries, and one that moves other atoms, or turns whole molecules, can give another size or the opposite sign.", "The reference was relaxed with its symmetry held, and is given with its own axes, origin and order of sites.", "The shifts of the crystal's sites run from the reference to the crystal, and are measured from the mean of the O atoms.", "The reference is the top of the path. Another route could be easier.", "The ideal field comes from the path's steepest slope of the energy against the polarisation, with the whole crystal turning over at once. Real crystals switch at far lower fields, by moving the walls between domains, if they don't break down first.", "The remaining notes are on the crystal's structure and ground state.", "The gap in r²SCAN+rVV10 is typically 20 to 30% too narrow, by our tests."], "caution": "Some of these results are doubtful; see the notes after them.", "structure": {"cell": {"a": 15.43, "b": 3.91, "c": 7.65, "beta": 104.21}, "sites": [["Mo", "4a", 0, 0.0686, 0], ["O", "4a", 0, 0.0111, 0.7742], ["O", "4a", 0, 0.4927, 0.5197], ["Br", "4a", 0.1611, 0.0198, 0.6227], ["Br", "4a", 0.3389, 0.4805, 0.9632]], "relaxed_in": "r²SCAN+rVV10", "starting_structure": "a calculated one from the Materials Project"}, "values": {"spontaneous_polarisation_μC_per_cm2": 30.8, "switching_barrier_upper_bound_meV_per_atom": 7.8, "polar_well_depth_upper_bound_meV_per_atom": 7.8, "ideal_switching_field_upper_bound_MV_per_cm": 3.0, "its_components_along_the_axes_μC_per_cm2": {"c": -30.8}, "quanta_between_branches_μC_per_cm2": {"c": 54.8}, "shifts_along_the_polarisation_Å": {"Mo": 0.17, "O1": -0.02, "O2": 0.02, "Br1": -0.16, "Br2": -0.17}, "reference_band_gap_eV": 0.92, "reference_energy_above_the_crystal_meV_per_atom": 7.8, "reference_structure": {"space_group": "C2/c", "cell": {"a": 15.562, "b": 4.008, "c": 7.358, "beta": 103.64}, "sites": [["Mo", "4e", 0, 0.089, 0.25], ["O", "4a", 0, 0, 0], ["O", "4e", 0, 0.513, 0.25], ["Br", "8f", 0.1614, 0.0026, 0.8305]]}}, "ground_state": {"method": "r²SCAN+rVV10", "program": "dft", "energy_above_hull_meV_per_atom": 0, "magnetic_order": "none"}, "notes_on_the_results": {"notes": ["The path has a gap at every point that was calculated.", "Another reference, in space group I4/mmm, lies 53.5 meV per atom above the crystal. It gives no polarisation, since it has no gap, or one under 0.15 eV, in r²SCAN+rVV10 (whose gaps are usually too narrow).", "The search went on to far references, which take a large shear, or a shift of over 1.2 Å for some atom or 0.56 Å as a root mean square, but any that DFT was given couldn't be relaxed, or changed too far as it relaxed."]}, "run_times": {"this_property": ["r²SCAN+rVV10 relaxation, 3 runs (10 atoms, 36 k-points): from 14 s (7 steps) to 45 s (26 steps) on 4 vCPUs (AMD EPYC), summing to 75 s.", "r²SCAN+rVV10 relaxation, 6 runs (10 atoms): from 7 s (96 k-points, 5 steps) to 18 s (540 k-points, 4 steps) on 16 vCPUs (AMD EPYC), summing to 78 s.", "r²SCAN+rVV10 single point with band energies (10 atoms, 120 k-points, bands at 196 k-points): 11 s on 16 vCPUs (AMD EPYC).", "r²SCAN+rVV10 single point with band energies (10 atoms, 120 k-points, bands at 21 k-points): 13 s on 4 vCPUs (AMD EPYC).", "r²SCAN+rVV10 single point with Berry-phase polarisation, 5 runs (10 atoms, 405 k-points): 31 to 43 s each on 16 vCPUs (AMD EPYC), summing to 3.1 min.", "Together these used 79 vCPU-minutes."]}}